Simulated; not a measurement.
{"what": "The passage of one Cd atom through monolayer 1T-PtSe₂ with no defect.", "series": ["Metals through monolayer 1T-PtSe₂ with no defect (the metal changes)", "Cd through openings in monolayer 1T-PtSe₂ (the opening changes)", "Cd through sheets with no defect (the sheet changes)"], "method": "Plane-wave PAW DFT in our DFT code, with a smooth cutoff about 570 eV, Gaussian smearing of 0.01 eV, a dipole correction and a search for lower electronic states at each minimum and top. Structures, and every value that names no other method, are from r²SCAN+rVV10 on Γ alone, at its own lattice constant. The values of HSE06+rVV10, rev-vdW-DF2, RPBE are single points at those structures, and not their own minima or saddles. HSE06's rVV10 has our DFT code's own fitted damping. RPBE has no dispersion. Each value under energies includes the change that r²SCAN+rVV10 gave on a Γ-centred 3×3 k-mesh. The periodic cell is neutral, with one guest, and the sheet free-standing, with no substrate, metal film or field. Energies are static, with no zero-point or thermal terms, and with collinear spin and no spin–orbit coupling.", "search": "The learned potential PET-MAD-S 1.6 proposed the structures: it dropped the atom on up to ten spots of each face (or of one, where they're alike) and put it at 16 random places in the sheet, all within 2.4 Å of the cell's middle, and relaxed 13 ways through, of which 3 had their minima relaxed in DFT. The minima and tops given here were then relaxed in r²SCAN+rVV10, with every atom free and the cell fixed, the tops by a climbing elastic band. The atom was also dropped on any of the usual sites that those lacked in r²SCAN+rVV10 itself. The path is the lowest over all those hops, which may be joined through copies by symmetry. Hops that looked far lower than the highest weren't climbed. No path was tried on which the atom stays behind in place of one of the sheet's, so a lower route may exist. The landings and the path were chosen on the coarser k-mesh. In choosing the deepest minimum, one more within 0.15 eV of the lowest was also compared on the finer one.", "lab_check": "The barriers are unchecked, as we found no measured one for a metal's passage through a known opening. Against related measurements, mostly on supported sheets or bulk crystals, r²SCAN+rVV10 missed two of our marks. Taking a top under the free atom's energy plus 0.3 eV as passable, it gave 4 of 5 reported outcomes (3 of them inferred with DFT's help), but not the only one that was blocked, Au at bilayer silica. For K on graphene it gave a binding 46% (0.46 eV) stronger, and a height just over 7% lower, than those on graphite, against marks of 25% and 7%. It met our marks on 6 bond lengths in graphene's holes (1.2% off on average; 4 are EXAFS fits of N-doped carbon powders) and on adatoms' sites and magnetism (5 of 6 right, but not Co's site).", "known_errors": "The search can miss a lower path or minimum. A second one, with other random starts and twice the effort, moved 5 of 58 random cases' barriers by over 0.1 eV: one down by 0.4 eV (53%), and four up by 8 to 14%. Another learned potential led DFT to a barrier over 0.1 eV lower in 2 of 27 (by 4 to 5%), and to such a deeper minimum in 1 of 28 (by 7% of its binding). Cells about twice as large moved 10 barriers by 0.05 eV on average (1.5% of their mean, but 45% of the smallest), and their binding energies by up to 7%, though the cases that depend most on the k-mesh weren't among them. In 4 cases VASP, on the same structures, differed by up to 0.02 eV in the barrier (at most 8%) and up to 0.13 eV in the binding energy (29% of that one).", "definitions": "A minimum counts if the guest has pulled none of the sheet's atoms from its place, or else only where no other was found. A landing is the lowest such one that an atom dropped from that side relaxed into, which can lie within the sheet, or at which the proposed paths stopped at over 1.8 Å from the middle on that side, if the way from there has the same top. A barrier is the path's top over that landing, so it leaves out the energy to get away again afterwards. The binding energy is the free atom's and the empty sheet's, less that of the deepest minimum that counts, which needn't lie on the path. A height is over the sheet's middle plane, as that lies about the atom. The solid metal is hcp Cd.", "doubts": ["Some of these results are doubtful; see the notes after them."], "empty_sheet": {"cell": "Pt16Se32", "unstrained_lattice_constant_A": 3.684, "faces_are_alike": true, "widest_straight_channel_radius_to_the_nuclei_A": 1.22, "cell_moment_muB": {"r²SCAN+rVV10": 0.0, "HSE06+rVV10": 0.0, "rev-vdW-DF2": 0.0, "RPBE": 0.0}, "highest_filled_and_lowest_empty_level_from_the_upper_vacuum_eV": {"r²SCAN+rVV10": [-5.87, -4.3], "HSE06+rVV10": [-6.06, -4.14]}}, "free_atom_moment_muB": {"r²SCAN+rVV10": 0.0, "HSE06+rVV10": 0.0, "rev-vdW-DF2": 0.0, "RPBE": 0.0}, "energies": {"barrier_from_above_eV": {"r²SCAN+rVV10": 2.11, "HSE06+rVV10": 2.39, "rev-vdW-DF2": 2.1, "RPBE": 1.9}, "binding_energy_eV": {"r²SCAN+rVV10": 0.29, "HSE06+rVV10": 0.26, "rev-vdW-DF2": 0.08, "RPBE": -0.4}, "top_over_the_free_atom_eV": {"r²SCAN+rVV10": 1.82, "HSE06+rVV10": 2.13, "rev-vdW-DF2": 2.02, "RPBE": 2.31}, "deepest_minimum_over_the_solid_metal_eV": {"r²SCAN+rVV10": 1.04}, "top_over_the_solid_metal_eV": {"r²SCAN+rVV10": 3.15}}, "agreement": {"barrier_from_above": "The 4 functionals span 0.49 eV (23% of r²SCAN+rVV10's value), and agree on the sign.", "binding_energy": "The 4 functionals span 0.69 eV (238% of r²SCAN+rVV10's value), and differ in sign.", "top_over_the_free_atom": "The 4 functionals span 0.49 eV (27% of r²SCAN+rVV10's value), and agree on the sign."}, "rates": {"about": "log₁₀ of the passages a second of an atom at the upper landing, by Arrhenius's law with an assumed, and not calculated, attempt frequency of 10¹³ per second. It leaves out getting away on the far side, and the atom's leaving by easier ways.", "at_100_C": {"r²SCAN+rVV10": -15.5, "HSE06+rVV10": -19.3, "rev-vdW-DF2": -15.4, "RPBE": -12.7, "spread_in_decades": 6.6}, "at_400_C": {"r²SCAN+rVV10": -2.8, "HSE06+rVV10": -4.9, "rev-vdW-DF2": -2.7, "RPBE": -1.2, "spread_in_decades": 3.7}}, "landing_from_above": {"height_A": 3.28, "nearest_neighbours_A": {"Se": [2.92, 2.92, 2.92]}, "guest_hirshfeld_moment_muB": 0.0, "guest_bader_charge_e": 0.37, "largest_move_of_a_sheet_atom_A": 0.08, "cell_moment_muB": {"r²SCAN+rVV10": 0.0, "HSE06+rVV10": 0.0, "rev-vdW-DF2": 0.0, "RPBE": 0.0}, "highest_filled_and_lowest_empty_level_from_the_upper_vacuum_eV": {"r²SCAN+rVV10": [-5.25, -4.1], "HSE06+rVV10": [-5.36, -3.91]}}, "top_of_the_path": {"height_A": -1.54, "nearest_neighbours_A": {"Se": [2.56], "Pt": [2.68, 2.72, 2.79]}, "guest_hirshfeld_moment_muB": 0.01, "guest_bader_charge_e": 0.68, "sheet_bonds_opened": ["Pt–Se from 2.51 to 4.88 Å", "Pt–Se from 2.51 to 4.01 Å", "Pt–Se from 2.51 to 4.89 Å", "Pt–Se from 2.51 to 3.97 Å"], "largest_move_of_a_sheet_atom_A": 2.6, "cell_moment_muB": {"r²SCAN+rVV10": 2.0, "HSE06+rVV10": 2.0, "rev-vdW-DF2": 2.0, "RPBE": 2.0}, "highest_filled_and_lowest_empty_level_from_the_upper_vacuum_eV": {"r²SCAN+rVV10": [-5.62, -5.34], "HSE06+rVV10": [-5.78, -5.23]}, "energy_of_bending_the_sheet_alone_eV": 5.0}, "path": {"about": "From above to below, in r²SCAN+rVV10, without the finer mesh. Energies count from the landing from above, and the images' include the smearing's entropy.", "steps": [{"minimum_eV": 0.0, "height_A": 3.28, "nearest_neighbours_A": {"Se": [2.92, 2.92, 2.92]}}, {"hop": "climbed", "top_eV": 0.93, "images_height_A": [3.28, 3.53, 3.59, 3.17, 2.71, 2.28, 2.1, 1.98, 2.03], "images_eV": [0.0, 0.12, 0.15, 0.33, 0.93, 0.9, 0.73, 0.51, 0.18], "images_cell_moment_muB": [0.0, 0.0, 0.0, 0.0, 0.0, 0.0, 0.0, 0.0, 0.0]}, {"minimum_eV": 0.18, "height_A": 2.03, "nearest_neighbours_A": {"Se": [2.57, 2.57, 2.58], "Pt": [2.74]}}, {"hop": "climbed", "top_eV": "at one of its ends", "images_height_A": [2.03, 1.44, 1.13, 0.45, -0.26, -0.34, -1.17, -1.54], "images_eV": [0.18, 0.91, 1.91, 1.98, 2.03, 1.91, 2.05, 2.11], "images_cell_moment_muB": [0.0, 0.0, 0.0, 0.0, 0.0, 0.0, 0.0, 0.0], "its_dips_relaxed": [{"minimum_eV": 1.63, "height_A": -0.31, "nearest_neighbours_A": {"Pt": [2.67, 2.7, 2.73], "Se": [2.73, 2.75]}}]}, {"minimum_eV": 2.11, "height_A": -1.54, "nearest_neighbours_A": {"Se": [2.56], "Pt": [2.68, 2.72, 2.79]}}, {"hop": "climbed", "top_eV": "at one of its ends", "images_height_A": [-1.54, -0.8, -0.82, -1.45, -1.81], "images_eV": [2.11, 1.86, 1.77, 1.78, 1.21], "images_cell_moment_muB": [0.0, 0.0, 0.0, 0.0, 0.0]}, {"minimum_eV": 1.21, "height_A": -1.81, "nearest_neighbours_A": {"Se": [2.46], "Pt": [2.75, 2.75]}}, {"hop": "climbed", "top_eV": 1.36, "images_height_A": [-1.81, -1.97, -2.15, -2.39, -2.84, -3.24, -3.61, -3.57, -3.28], "images_eV": [1.21, 1.36, 1.03, 0.85, 1.14, 0.22, 0.15, 0.13, 0.0], "images_cell_moment_muB": [0, 0, 0, 0, 0, 0, 0, 0, 0], "its_dips_relaxed": [{"minimum_eV": 0.85, "height_A": -2.38, "nearest_neighbours_A": {"Se": [2.52, 2.76, 2.76], "Pt": [2.7]}}]}, {"minimum_eV": 0.0, "height_A": -3.28, "nearest_neighbours_A": {"Se": [2.92, 2.92, 2.92]}}], "higher_paths_tops_eV": [2.43, 3.13]}, "structures": {"about": "Cartesian positions in Å, from r²SCAN+rVV10, of the guest and of 24 of the sheet's atoms about its way.", "cell": [[14.737, 0.0, 0.0], [-7.368, 12.763, 0.0], [0.0, 0.0, 17.0]], "empty": ["Pt -0.92 1.60 0.00", "Se 0.92 0.53 1.33", "Se -0.92 -0.53 -1.33", "Pt -2.76 4.79 0.00", "Se -0.92 3.72 1.33", "Se -2.76 2.66 -1.33", "Pt 0.92 -1.60 0.00", "Se 2.76 -2.66 1.33", "Se 0.92 -3.72 -1.33", "Pt 2.76 1.60 0.00", "Se 4.61 0.53 1.33", "Se 2.76 -0.53 -1.32", "Pt 0.92 4.79 0.00", "Se 2.76 3.72 1.33", "Se 0.92 2.66 -1.33", "Pt 4.61 -1.60 0.00", "Se -4.61 -2.66 1.32", "Pt -4.61 1.60 0.00", "Se -2.76 0.53 1.33", "Se -4.61 -0.53 -1.33", "Pt -0.92 -4.79 0.00", "Pt -2.76 -1.60 0.00", "Se -0.92 -2.66 1.33", "Se -2.76 -3.72 -1.33"], "landing_from_above": ["Cd -0.92 -0.53 3.33", "Pt -0.92 1.60 0.05", "Se 0.96 0.55 1.37", "Se -0.92 -0.53 -1.27", "Pt -2.76 4.79 0.00", "Se -0.92 3.74 1.35", "Se -2.73 2.65 -1.31", "Pt 0.92 -1.60 0.05", "Se 2.78 -2.67 1.35", "Se 0.93 -3.69 -1.31", "Pt 2.78 1.60 -0.04", "Se 4.60 0.54 1.30", "Se 2.74 -0.55 -1.31", "Pt 0.92 4.79 0.00", "Se 2.77 3.72 1.30", "Se 0.89 2.65 -1.31", "Pt 4.61 -1.60 0.00", "Se -4.62 -2.67 1.35", "Pt -4.62 1.60 -0.04", "Se -2.80 0.55 1.37", "Se -4.58 -0.55 -1.31", "Pt -0.92 -4.80 -0.04", "Pt -2.76 -1.60 0.05", "Se -0.92 -2.70 1.37", "Se -2.77 -3.69 -1.31"], "top_of_the_path": ["Cd -0.95 -0.53 -1.40", "Pt -0.97 1.64 0.24", "Se 0.91 0.70 1.50", "Se 0.33 -1.22 -3.50", "Pt -2.79 4.79 0.12", "Se -0.94 3.82 1.50", "Se -2.79 2.62 -1.15", "Pt 1.47 -1.91 -1.50", "Se 2.41 -2.47 0.74", "Se 0.79 -4.20 -1.59", "Pt 2.73 1.63 0.08", "Se 4.56 0.51 1.36", "Se 3.11 -0.16 -1.59", "Pt 0.87 4.80 0.12", "Se 2.69 3.74 1.47", "Se 0.83 2.65 -1.19", "Pt 4.60 -1.52 -0.10", "Se -4.73 -2.70 1.53", "Pt -4.63 1.61 0.19", "Se -2.79 0.55 1.55", "Se -4.59 -0.51 -1.13", "Pt -0.96 -4.76 0.09", "Pt -2.80 -1.57 0.24", "Se -1.04 -2.72 1.47", "Se -2.80 -3.64 -1.19"]}, "notes_on_the_results": {"doubts": ["The finer k-mesh moved r²SCAN+rVV10's binding energy from 0.58 to 0.29 eV, so it probably depends on the cell's size too."]}, "run_times": ["relaxation with r²SCAN+rVV10 in our DFT code (3 atoms): 9 s on 8 vCPUs (AMD EPYC).", "starting structures, relaxed by the learned potential PET-MAD-S 1.6 (48 atoms): 30 s on 4 vCPUs (AMD EPYC).", "r²SCAN+rVV10 relaxations in our DFT code, with searches for lower electronic states, 14 runs (48 to 49 atoms): 60 to 662 s each on 16 vCPUs (AMD EPYC, Intel Xeon).", "a search for resting places and paths, by the learned potential PET-MAD-S 1.6 (49 atoms): 1,073 s on 8 vCPUs (AMD EPYC).", "r²SCAN+rVV10 climbing elastic band in our DFT code, with a search for lower electronic states at its top, 7 runs (49 atoms): 685 to 3,157 s each on 16 vCPUs (AMD EPYC, Intel Xeon).", "single points in our DFT code, with searches for lower electronic states, by r²SCAN+rVV10, rev-vdW-DF2, RPBE, 5 runs (1 to 49 atoms): 96 to 1,825 s each on 16 vCPUs (AMD EPYC, Intel Xeon, Intel Xeon 6975P-C).", "HSE06+rVV10 single point in our DFT code, started from r²SCAN+rVV10's, with searches for lower electronic states, 4 runs (1 to 49 atoms): 15 to 57 s each on one H100.", "single points in our DFT code, with searches for lower electronic states, by r²SCAN+rVV10 (48 atoms): 237 s on 16 vCPUs (AMD EPYC).", "r²SCAN+rVV10 relaxation of the solid metal in our DFT code (2 atoms): 46 s on 8 vCPUs (Intel Xeon)."]}